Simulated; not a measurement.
{"formula": "Ag5PdF8", "space_group": "I-4", "property": "relaxed structure and formation energy", "method": {"name": "r²SCAN", "program": "dft", "known_error": "On oxides and halides in our tests, it missed measured formation enthalpies by 0.07 eV per atom and volumes by 1% on average. Its competing phases and elements may have used any of our builds. Put on one zero, their energies agreed within 0.13 meV per atom in nine of ten, but about one magnetic run in fifty ended in another state."}, "notes": ["The hull is built from a list of measured and predicted phases of these elements, in the same method. Most of those were relaxed by a learned potential and then loosely by DFT, which in a few left the potential's cell as it was.", "In our tests the cohesive energies of 22 transition metals missed by 0.4 eV per atom on average, and a compound carries its elements' errors in proportion.", "A label such as Ag1 counts that element's sites, in the structure's order.", "The formation energy is relative to fcc Ag, fcc Pd (ferromagnetic in r²SCAN, unlike the real metal; the moments lower that metal by about 10 meV per Pd atom) and F₂ molecules.", "Our list of phases has no other structure of this formula, so none was compared.", "r²SCAN can choose the wrong magnetic order, or give one to a crystal that really has none."], "caution": "Some of these results are doubtful; see the notes after them.", "values": {"formation_energy_eV_per_atom": -1.244, "energy_above_hull_meV_per_atom": 37, "cohesive_energy_eV_per_atom": 3.06, "band_gap_eV": 0.16, "gap_is_direct": false, "least_direct_gap_eV": 0.22, "density_g_per_cm3": 7.09, "volume_Å3_per_atom": 13.34, "magnetic_order": "ferromagnetic", "kind_of_order_is_decided_in_this_method": true, "net_moment_μB_per_formula_unit": 1.0, "dimensions_of_bonding": 3, "is_polar": false, "nearest_neighbours_Å": {"Pd–F": 1.99, "Ag–F": 2.2}, "neighbours": {"Ag1": "8 F (4 at 2.20 and 4 at 2.59 Å) [distorted AgF₈ triangular dodecahedron]", "Ag2": "8 F at 2.31 to 2.83 Å and 2 Ag at 3.06 Å", "Pd": "4 F at 1.99 Å [PdF₄ square]", "F1": "1 Pd at 1.99 Å and 5 Ag at 2.37 to 2.83 Å", "F2": "5 Ag at 2.20 to 2.69 Å"}, "shortest_distances_of_other_pairs_Å": {"Ag–Pd": 3.41}, "lowest_mixture_of_other_formulas": [{"formula": "Ag2PdF5", "space_group": "C2/c", "share_of_atoms": 0.571, "formation_energy_eV_per_atom": -1.372, "structure_is_from": "Alexandria"}, {"formula": "AgF", "space_group": "P6_3/mmc", "share_of_atoms": 0.429, "formation_energy_eV_per_atom": -1.159, "structure_is_from": "our own calculations"}], "energy_above_that_mixture_meV_per_atom": 37}, "structure": {"cell": {"a": 6.834, "c": 7.998}, "sites": [["Ag", "2a", 0, 0, 0], ["Ag", "8g", 0.0883, 0.2456, 0.6085], ["Pd", "2c", 0, 0.5, 0.25], ["F", "8g", 0.0433, 0.2127, 0.266], ["F", "8g", 0.0812, 0.3007, 0.9291]], "relaxed_in": "r²SCAN", "before_relaxation": {"source": "a calculated one from the Alexandria database", "space_group": "I-4", "cell": {"a": 7.023, "c": 8.201}, "sites": [["Ag", "2a", 0, 0, 0], ["Ag", "8g", 0.0763, 0.2454, 0.6135], ["Pd", "2c", 0, 0.5, 0.25], ["F", "8g", 0.0294, 0.2152, 0.2696], ["F", "8g", 0.071, 0.3049, 0.9286]]}}, "notes_on_the_results": {"notes": ["DFT reaches this structure both by itself and after a learned potential has taken the relaxation's first steps. No distortion of lower symmetry was looked for, except any that an order of spins or orbitals brings, so the crystal may be unstable against one.", "Through its 8 F, Ag1 shares faces with 8 Ag, and corners with 8 Ag and 4 Pd. Through its 8 F, Ag2 shares faces with 6 Ag, edges with 4 Ag and 1 Pd, and corners with 6 Ag and 2 Pd. Through its 4 F, Pd shares edges with 4 Ag, and corners with 12 Ag.", "The AgF in the mixture lies 20 meV per atom below a measured form, which is in space group Fm-3m (COD 9008598).", "The band gap is indirect, from the zone-boundary point k = (0.5, 0.5, 0) to a point near k = (0, 0, 0.57). Both edges of the gap belong to the minority spin. The least direct gap within one spin lies at the zone-boundary point k = (0.5, 0.5, 0). Here k is in the reciprocal axes of the conventional cell.", "Without a U, the gap in r²SCAN of a compound with moments on an open d shell can be several times too narrow."]}, "run_times": {"relaxation_and_ground_state": ["The learned potential PET-MAD, first guess at the structure, which DFT may not use (14 atoms): 47 s on 4 vCPUs (AMD EPYC).", "r²SCAN single point, 5 runs (14 atoms): from 11 s (108 k-points, light settings) to 23 s (128 k-points, spin-polarised, light settings) on 4 vCPUs (AMD EPYC), summing to 91 s.", "r²SCAN single point, 11 runs (spin-polarised): from 14 s (14 atoms, 6×6×6 k-mesh) to 3.3 min (56 atoms, 64 k-points) on 16 vCPUs (AMD EPYC), summing to 9.2 min.", "r²SCAN relaxation, 2 runs (14 atoms, spin-polarised): 16 s (72 k-points, 6 steps) and 34 s (192 k-points, 9 steps) on 16 vCPUs (AMD EPYC).", "r²SCAN single point with band energies, 2 runs (14 atoms, 256 k-points, spin-polarised): 20 s (bands at 19 k-points) and 26 s (bands at 88 k-points) on 16 vCPUs (AMD EPYC).", "Together these used 3.0 vCPU-hours."]}}